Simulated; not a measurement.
{"series": "Binding of CH₂N₅⁻, to give Ni(II) with n × 5-aminotetrazolate, at a net charge of +2 − n", "what_changes": "the number of ligands, n", "about": "These values are gathered from the members' own records, and the series may have further members that aren't given here. A pair of members is compared in the methods that have both. The methods disagree on it if two put it in opposite orders, each by more than any stated margin, and it's otherwise too close to tell if one is within that margin. Signs are counted likewise. A percentage is null where the mean size is within the margin. Agreement between methods doesn't show that they're right.", "quantities": [{"quantity": "log₁₀ K of binding, with 12 outer waters", "methods_and_checks": ["Single points in def2-TZVPD and SMD water, with any CCSD(T) in a local approximation (DLPNO) and near its basis limit, on B3LYP-D4's structures and vibrations of the lowest forms that a learned potential proposed, at 25 °C. Any CCSD(T) has ωB97M-V's outer waters. All methods share their arrangements, which scatter by about 6 kJ/mol a solute, so small differences between members may be chance. Against 553 binding constants that were measured, or follow from measured constants, ωB97M-V's values with 12 outer waters were 2.5 powers of ten off on average (50% of their mean size), with a mean error of +1.8. The other methods' average misses were: PBE0-D3(BJ) 3.3, r²SCAN-D4 2.9, CCSD(T) 2.5 (on 131). Between like-charged cases that differ only in the ion or the ligand, the 2741 changes were off by 67% of their measured mean size, and 92% of the 1754 of a power of ten or more had the right sign. Within one oxidation state, the 2708 changes were off by 67% of their measured mean size, and 92% of the 1736 of a power of ten or more had the right sign. The check of ωB97M-V, whose marks were 2 powers of ten, 50% and 85%, was missed."], "members": [{"member": "n = 1", "note": "[Ni(H₂O)₆]²⁺ + CH₂N₅⁻ ⇌ [Ni(CH₂N₅)(H₂O)₅]⁺ + H₂O.", "ωB97M-V": 4.9, "PBE0-D3(BJ)": 4.6, "r²SCAN-D4": 5.2}, {"member": "n = 2", "note": "[Ni(CH₂N₅)(H₂O)₅]⁺ + CH₂N₅⁻ ⇌ [Ni(CH₂N₅)₂(H₂O)₄] + H₂O.", "ωB97M-V": 2.9, "PBE0-D3(BJ)": 3.6, "r²SCAN-D4": 3.4}], "agreement": {"margin": 0.5, "all methods": {"on_each_member's_sign": {"agree": 2, "disagree": 0}, "on_each_pair's_order": {"agree": 1, "disagree": 0}}, "PBE0-D3(BJ) against ωB97M-V": {"on_each_member's_sign": {"agree": 2, "disagree": 0}, "on_each_pair's_order": {"agree": 1, "disagree": 0}, "mean_difference": 0.2, "mean_absolute_difference_as_percent_of_the_mean_size": 12.8, "mean_absolute_difference_in_changes_between_members_as_percent_of_their_mean_size": 50.0}, "r²SCAN-D4 against ωB97M-V": {"on_each_member's_sign": {"agree": 2, "disagree": 0}, "on_each_pair's_order": {"agree": 1, "disagree": 0}, "mean_difference": 0.4, "mean_absolute_difference_as_percent_of_the_mean_size": 10.3, "mean_absolute_difference_in_changes_between_members_as_percent_of_their_mean_size": 10.0}}}, {"quantity": "log₁₀ K of binding, with no outer waters", "methods_and_checks": ["Single points in def2-TZVPD and SMD water, with any CCSD(T) in a local approximation (DLPNO) and near its basis limit, on B3LYP-D4's structures and vibrations of the lowest forms that a learned potential proposed, at 25 °C. Each species' form was chosen by ωB97M-V, allowing for outer waters, and so needn't be its lowest without them, or in another method. Against 553 binding constants that were measured, or follow from measured constants, ωB97M-V's values with no outer waters were 9.3 powers of ten off on average (185% of their mean size), with a mean error of +9.3. The other methods' average misses were: PBE0-D3(BJ) 10.0, r²SCAN-D4 10.1, LC-ωPBE-D3(BJ) 10.4, CCSD(T) 9.1 (on 188). Between like-charged cases that differ only in the ion or the ligand, the 2741 changes were off by 121% of their measured mean size, and 93% of the 1754 of a power of ten or more had the right sign. Within one oxidation state, the 2708 changes were off by 120% of their measured mean size, and 93% of the 1736 of a power of ten or more had the right sign. The check of ωB97M-V, whose marks were 2 powers of ten, 50% and 85%, was missed."]}, {"quantity": "the product's shortest bond from the centre to that ligand, in Å", "methods_and_checks": ["B3LYP-D4 in C-PCM water, with no outer waters. Each species' form was chosen by ωB97M-V, allowing for outer waters, and so needn't be its lowest without them, or in another method."], "members": [{"member": "n = 1", "note": "In [Ni(CH₂N₅)(H₂O)₅]⁺.", "B3LYP-D4": 2.037}, {"member": "n = 2", "note": "In [Ni(CH₂N₅)₂(H₂O)₄].", "B3LYP-D4": 2.036}]}]}